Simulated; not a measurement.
{"series": "A vacancy on P's site in GaP, at each charge, as a scatterer of heat", "what_changes": "the charge", "about": "These values are gathered from the members' own records, and the series may have further members that aren't given here. A pair of members is compared in the methods that have both. The methods disagree on it if two put it in opposite orders, each by more than any stated margin, and it's otherwise too close to tell if one is within that margin. Signs are counted likewise. A percentage is null where the mean size is within the margin. Agreement between methods doesn't show that they're right.", "quantities": [{"quantity": "the thermal resistivity that 1e20 defects per cm³ add at 300 K, in m K/kW", "methods_and_checks": ["Each value is from VASP's force constants in that method, our T-matrix for one defect, and phono3py's Boltzmann equation, with our own sum over the three lowest branches. HSE06 and PBEsol take part of their force constants from r²SCAN, so the three aren't independent. Scattering by free carriers is left out, and for dopants that give them the measured added resistivity is typically four times r²SCAN's. For other impurities r²SCAN's is typically off by a factor of 1.6, either way. Both missed our pass mark of 1.5. Defects nearly always lower the conductivity, so the tally of signs says little here."], "members": [{"member": "a charge of +3", "r²SCAN": 26.5, "HSE06": 25.3, "PBEsol": 27.2}, {"member": "a charge of +1", "note": "It's rough in every method, for a reason that its own record gives.", "r²SCAN": 34.9, "HSE06": 31.2, "PBEsol": 37.3}], "agreement": {"all methods": {"on_each_member's_sign": {"agree": 2, "disagree": 0}, "on_each_pair's_order": {"agree": 1, "disagree": 0}}, "HSE06 against r²SCAN": {"on_each_member's_sign": {"agree": 2, "disagree": 0}, "on_each_pair's_order": {"agree": 1, "disagree": 0}, "mean_difference": -2.45, "mean_absolute_difference_as_percent_of_the_mean_size": 8.0, "mean_absolute_difference_in_changes_between_members_as_percent_of_their_mean_size": 29.8}, "PBEsol against r²SCAN": {"on_each_member's_sign": {"agree": 2, "disagree": 0}, "on_each_pair's_order": {"agree": 1, "disagree": 0}, "mean_difference": 1.55, "mean_absolute_difference_as_percent_of_the_mean_size": 5.0, "mean_absolute_difference_in_changes_between_members_as_percent_of_their_mean_size": 20.2}}}, {"quantity": "the fall in the conductivity, as a mean over directions, at 300 K with 1e20 defects per cm³, in per cent", "methods_and_checks": ["Each value is from VASP's force constants in that method, our T-matrix for one defect, and phono3py's Boltzmann equation, with our own sum over the three lowest branches. HSE06 and PBEsol take part of their force constants from r²SCAN, so the three aren't independent. Scattering by free carriers is left out, and for dopants that give them the measured added resistivity is typically four times r²SCAN's. For other impurities r²SCAN's is typically off by a factor of 1.6, either way. Both missed our pass mark of 1.5. Defects nearly always lower the conductivity, so the tally of signs says little here."], "members": [{"member": "a charge of +3", "r²SCAN": 73.1, "HSE06": 74.1, "PBEsol": 72.8}, {"member": "a charge of +1", "note": "It's rough in every method, for a reason that its own record gives.", "r²SCAN": 78.2, "HSE06": 77.9, "PBEsol": 78.6}], "agreement": {"margin": 1.0, "all methods": {"on_each_member's_sign": {"agree": 2, "disagree": 0}, "on_each_pair's_order": {"agree": 1, "disagree": 0}}, "HSE06 against r²SCAN": {"on_each_member's_sign": {"agree": 2, "disagree": 0}, "on_each_pair's_order": {"agree": 1, "disagree": 0}, "mean_difference": 0.35, "mean_absolute_difference_as_percent_of_the_mean_size": 0.9, "mean_absolute_difference_in_changes_between_members_as_percent_of_their_mean_size": 25.5}, "PBEsol against r²SCAN": {"on_each_member's_sign": {"agree": 2, "disagree": 0}, "on_each_pair's_order": {"agree": 1, "disagree": 0}, "mean_difference": 0.05, "mean_absolute_difference_as_percent_of_the_mean_size": 0.5, "mean_absolute_difference_in_changes_between_members_as_percent_of_their_mean_size": 13.7}}}]}